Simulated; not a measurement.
{"formula": "Cu2GeSe3", "space_group": "Cc", "property": "effective masses", "method": {"name": "r²SCAN without spin–orbit coupling or phonons, as the bare bands' conductivity masses, averaged over each edge's carriers at 300 K", "program": "The DFT code and BoltzTraP2 26.3.1", "known_error": "Our tests don't cover masses that fail their checks, or that are from a gap under 0.1 eV."}, "notes": ["Carrier masses, by BoltzTraP2 on the DFT code's bands in r²SCAN without spin–orbit coupling, whose gap is 0.07 eV. They are averaged over the carriers in all of a band edge's valleys at 300 K, with one relaxation time. Below, k is in the reciprocal axes of the conventional cell. The figures in these notes are only a guide, and aren't given as values.", "The remaining notes are on the crystal's structure and ground state.", "r²SCAN puts Cu's and Ag's filled d levels too high, so such a compound's gap is typically 0.6 to 1.1 eV too narrow, and can close."], "caution": "Some of these results are doubtful; see the notes after them.", "structure": {"cell": {"a": 6.785, "b": 11.821, "c": 6.826, "beta": 109.16}, "sites": [["Cu", "4a", 0, 0.0842, 0], ["Cu", "4a", 0.0121, 0.2522, 0.503], ["Ge", "4a", 0.023, 0.4129, 0.0198], ["Se", "4a", 0.3799, 0.0847, 0.1315], ["Se", "4a", 0.3855, 0.2498, 0.6325], ["Se", "4a", 0.3933, 0.415, 0.1281]], "relaxed_in": "r²SCAN", "starting_structure": "a measured one from the Crystallography Open Database"}, "values": {"electron_mass_mₑ": null, "hole_mass_mₑ": null}, "ground_state": {"method": "r²SCAN", "program": "dft", "energy_above_hull_meV_per_atom": 12, "magnetic_order": "none"}, "notes_on_the_results": {"notes": ["Electrons, whose edge lies at Γ: 0.092 mₑ at 7° from c, 0.20 at 7° from the normal to the bc plane and 0.22 along b, with a harmonic mean of 0.15. Their density-of-states mass, with all bands and valleys, is 0.17 mₑ. At the edge's own wavevector, the next band lies 0.53 eV higher. Among the states within 0.1 eV of the edge, that vertical distance falls to about 0.43 eV.", "Holes, whose edge lies at a point near k = (0.08, 0.06, −0.01): 0.19 mₑ at 2° from the normal to the ab plane, 1.11 along b and 1.49 at 2° from a, with a harmonic mean of 0.44. Their density-of-states mass, with all bands and valleys, is 1.43 mₑ. At the edge's own wavevector, the next band lies 0.15 eV lower. Among the states within 0.1 eV of the edge, that vertical distance falls to about 0.02 eV.", "With a gap under 0.1 eV the masses are unsure, since a slight error in the levels could close it, or change a light mass greatly.", "A check of the slopes at some points suggests that the interpolation makes the holes about 11% too heavy."]}, "run_times": {"this_property": ["r²SCAN single point with band energies, 6 runs (12 atoms, 192 k-points): from 30 s (bands at 1 k-point) to 2.1 min (bands at 320 k-points) on 16 vCPUs, summing to 8.5 min.", "BoltzTraP2, band interpolation and Boltzmann transport (12 atoms, 4 bands, 556 irreducible k-points): 5 s on 4 vCPUs (Intel Xeon).", "Together these used 2.3 vCPU-hours."]}}